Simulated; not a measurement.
{"formula": "Nb5WMo4", "space_group": "P4/mmm", "property": "plasma frequency and Fermi velocity", "method": {"name": "r²SCAN", "program": "The DFT code and BoltzTraP2 26.3.1", "known_error": "In our tests on 28 metals, its plasma frequencies missed the measured ones by 13% in the median and were mostly too high, most of all in the magnets Fe and FeSn, at 1.7 and 2.6 times the measured."}, "notes": ["BoltzTraP2 interpolated the bands from 5220 irreducible k-points. The sums over the Fermi surface are at 300 K, without spin–orbit coupling. The plasma frequency is Drude's, unscreened. All electrons are taken to have one mean free path λ, which isn't calculated. Correlations that make electrons heavier are left out."], "values": {"plasma_frequency_eV": 7.87, "rms_fermi_velocity_1e5_m_per_s": 8.48, "resistivity_times_mean_free_path_1e-16_ohm_m2": 7.1, "lowest_plasma_frequency_eV": 7.42, "highest_plasma_frequency_eV": 8.08, "resistivity_times_mean_free_path_along_best_axis_1e-16_ohm_m2": 6.72, "resistivity_times_mean_free_path_along_worst_axis_1e-16_ohm_m2": 8.03}, "structure": {"cell": {"a": 3.219, "c": 16.101}, "sites": [["Nb", "1a", 0, 0, 0], ["Nb", "2g", 0, 0, 0.1997], ["Nb", "2g", 0, 0, 0.3994], ["W", "1d", 0.5, 0.5, 0.5], ["Mo", "2h", 0.5, 0.5, 0.1], ["Mo", "2h", 0.5, 0.5, 0.2998]], "relaxed_in": "r²SCAN", "starting_structure": "a calculated one from the Alexandria database"}, "ground_state": {"method": "r²SCAN", "program": "dft", "energy_above_hull_meV_per_atom": 9, "magnetic_order": "none"}, "notes_on_the_results": {"notes": ["The plasma frequency is 8.08 eV in the ab plane and 7.42 along c, with a root mean square of 7.87. On their own k-mesh, these sums have 0.55 states per eV and atom at the Fermi level.", "The resistivity times λ is 6.72 × 10⁻¹⁶ Ω m² in the ab plane and 8.03 along c, with a harmonic mean of 7.10."]}, "run_times": {"this_property": ["r²SCAN single point with band energies (10 atoms, 288 k-points, bands at 56 k-points): 17 s on 4 vCPUs (AMD EPYC).", "r²SCAN single point with band energies, 14 runs (10 atoms, 288 k-points): from 10 s (bands at 132 k-points) to 33 s (bands at 1,305 k-points) on 16 vCPUs (AMD EPYC), summing to 4.9 min.", "BoltzTraP2, band interpolation and Boltzmann transport, 5 runs (10 atoms, 15 bands): from 9 s (56 irreducible k-points) to 38 s (1,965 irreducible k-points) on 4 vCPUs (AMD EPYC), summing to 90 s.", "BoltzTraP2, band interpolation and Boltzmann transport (10 atoms, 15 bands, 5,220 irreducible k-points): 2.1 min on 32 vCPUs (AMD EPYC).", "Together these used 2.5 vCPU-hours."]}}